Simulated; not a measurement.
{"formula": "Cs4V2Se7", "space_group": "C2/m", "property": "refractive index and optical absorption", "method": {"name": "r²SCAN+rVV10 by independent particles, moved to HSE06's gap, without excitons, local fields, phonons or spin–orbit coupling", "program": "dft", "known_error": "In our tests on 54 crystals with direct gaps over 1.2 eV, it missed the refractive index measured below the gap by 3% on average, while Abbe numbers were about a quarter too high, and absorption near the edge was often only half the measured."}, "notes": ["The onsets share the error of HSE06's gap. We have no test on such crystals, and in our tests on other compounds of early transition metals HSE06 was usually wider than the measured gap, mostly an edge of absorption, by 0.4 to 1.0 eV."], "caution": "The crystal's structure or ground state is in some doubt; see the notes after the results.", "structure": {"cell": {"a": 13.431, "b": 7.641, "c": 9.774, "beta": 108.45}, "sites": [["Cs", "2a", 0, 0, 0], ["Cs", "2c", 0, 0, 0.5], ["Cs", "4i", 0.3446, 0, 0.2632], ["V", "4i", 0.3541, 0, 0.7924], ["Se", "2b", 0, 0.5, 0], ["Se", "4i", 0.2053, 0, 0.8523], ["Se", "8j", 0.1361, 0.2623, 0.3352]], "relaxed_in": "r²SCAN+rVV10", "starting_structure": "a calculated one, made by putting other elements into a structure from the Materials Project or the Crystallography Open Database and relaxing it with the learned potential PET-OMat"}, "values": {"refractive_index_at_long_wavelengths": 2.5, "electronic_permittivity": 6.23, "refractive_index_at_589_nm": 2.31, "refractive_index_at_589_nm_by_polarisation": {"at 34° from c": 1.69, "along b": 2.42, "at 15° from a": 3.15}, "birefringence_at_long_wavelengths": 0.224, "birefringence_at_589_nm": 1.458, "abbe_number": null, "onset_of_direct_absorption_at_1_per_μm_eV": 1.5, "onset_above_band_gap_eV": 0.05, "onset_of_direct_absorption_at_10_per_μm_eV": 1.72, "direct_absorption_at_589_nm_per_μm": 29, "efficiency_of_an_ideal_solar_cell_0.5_μm_thick_by_direct_absorption_percent": 31.1}, "ground_state": {"method": "r²SCAN+rVV10", "program": "dft", "energy_above_hull_meV_per_atom": 62, "magnetic_order": "none"}, "notes_on_the_results": {"notes": ["Every transition is moved up by 0.51 eV, which makes the least direct gap 1.45 eV, as in HSE06. That is also its band gap.", "The transition across r²SCAN+rVV10's least direct gap, at Γ, is weak: its Kane energy 2|p|²/m is 0.24 eV, as a mean over polarisations. No transition at that point up to 3.0 eV higher has a mean Kane energy of 1 eV.", "Some polarisation reaches 1 per μm at 1.47 eV, and at 1.87 eV all of them do, a spread of 0.40 eV. The first polarisation lies along b and the last at 17° from a, 90° apart.", "Up to 8 eV, the mean ε₂, smoothed by 0.1 eV, has peaks of 7.8 at 1.9 eV, 4.0 at 3.6 eV, 4.1 at 4.5 eV and 5.2 at 5.9 eV.", "Light of 589 nm lies above the direct gap, so the index there is the real part of a complex one, which we haven't tested and which can change fast with the wavelength. The mean index doesn't rise from 656 nm to 486, where it is 3.29 and 1.98, so it has no Abbe number.", "Sunlight (AM1.5G) offers 30.8 mA/cm² above the band gap of 1.45 eV, of which a film 500 nm thick on a mirror, with no reflection at its front, absorbs 29.4. With only the radiative loss of a perfect absorber with that gap, a film's efficiency would be 31.1%.", "The remaining notes are on the crystal's structure and ground state.", "At its size, the gap in r²SCAN+rVV10 is typically 20 to 40% too narrow, by our tests, and can be under half the real one."]}, "run_times": {"this_property": ["HSE06 single point with band energies (13 atoms, 30 k-points, bands at 6 k-points): 43 s on 32 vCPUs (Intel Xeon).", "r²SCAN+rVV10 single point with independent-particle optics (13 atoms, 72 k-points, 36-point k-mesh for the optics, 178 bands, k·p interpolation between the k-points): 48 s on 16 vCPUs (Intel Xeon).", "r²SCAN+rVV10 single point with independent-particle optics (13 atoms, 72 k-points, 1 k-point for the optics, 33 empty bands): 37 s on 16 vCPUs (Intel Xeon).", "Together these used 46 vCPU-minutes."]}}